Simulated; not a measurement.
{"formula": "CdIn4Sb4Se", "space_group": "R3m", "property": "electronic permittivity and Born charges", "method": {"name": "HSE06 perturbation theory, with the ions held, on the structure from r²SCAN+rVV10", "program": "dft", "known_error": "In our tests of HSE06 on 19 crystals without moments, the electronic permittivity was typically 2% from the measured one, and at worst 35% too low."}, "notes": ["The structure's stability wasn't tested in HSE06."], "caution": "Some of these results are doubtful; see the notes after them.", "structure": {"cell": {"a": 4.57, "c": 55.59}, "sites": [["Cd", "3a", 0, 0, 0], ["In", "3a", 0, 0, 0.1983], ["In", "3a", 0, 0, 0.3957], ["In", "3a", 0, 0, 0.5997], ["In", "3a", 0, 0, 0.7968], ["Sb", "3a", 0, 0, 0.1473], ["Sb", "3a", 0, 0, 0.5487], ["Sb", "3a", 0, 0, 0.7458], ["Sb", "3a", 0, 0, 0.9501], ["Se", "3a", 0, 0, 0.3484]], "relaxed_in": "r²SCAN+rVV10", "starting_structure": "a calculated one, made by putting other elements into a structure from the Materials Project or the Crystallography Open Database and relaxing it with the learned potential PET-OMat"}, "values": {"electronic_permittivity": null, "refractive_index": null, "principal_refractive_indices": null, "birefringence": null, "reflectance_below_the_gap": null, "electronic_polarisability_Å3_per_formula_unit": null, "electronic_permittivity_tensor": null, "born_charges_e": null}, "ground_state": {"method": "r²SCAN+rVV10", "program": "dft", "energy_above_hull_meV_per_atom": 18, "magnetic_order": "none"}, "notes_on_the_results": {"notes": ["The numbers that follow are only as calculated, and are too unsure to count as results. The response to a field didn't converge with the k-points of our usual mesh, and no finer one was run.", "Electronic permittivity ε∞, with the ions held: 11.35 in the plane of a and b and 10.26 along c, with a mean of 10.99. Well below the gap and above the vibrations, the mean gives a refractive index of 3.315, and the birefringence is 0.167, with the lower index for a field along c.", "Born charges in e, as means over directions, with their range over an element's sites: Cd +2.34, In +2.22 to +2.76, Sb −2.25 to −2.15, Se −3.05.", "Where the gap without exact exchange is narrow or closed, as it is here, HSE06's electronic permittivity can be far off.", "Spin–orbit coupling closes the gap in r²SCAN+rVV10, so these values, which leave it out, may be far off.", "The remaining notes are on the crystal's structure and ground state.", "In r²SCAN+rVV10, a gap as narrow as this crystal's is often half the real one, or less."]}, "run_times": {"this_property": ["HSE06 single point (10 atoms, 25 k-points): 21 s on 16 vCPUs (Intel Xeon).", "HSE06 DFPT permittivity and Born charges with their ground state (10 atoms, 25 k-points): 13 min on 32 vCPUs (AMD EPYC).", "Together these used 6.8 vCPU-hours."]}}